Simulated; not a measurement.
{"formula": "La3ScMg", "space_group": "C2/m", "property": "plasma frequency and Fermi velocity", "method": {"name": "r²SCAN", "program": "The DFT code and BoltzTraP2 26.3.1", "known_error": "In our tests on 28 metals, its plasma frequencies missed the measured ones by 13% in the median and were mostly too high, most of all in the magnets Fe and FeSn, at 1.7 and 2.6 times the measured."}, "notes": ["BoltzTraP2 interpolated the bands from 3692 irreducible k-points. The sums over the Fermi surface are at 300 K, without spin–orbit coupling. The plasma frequency is Drude's, unscreened. All electrons are taken to have one mean free path λ, which isn't calculated. Correlations that make electrons heavier are left out.", "These are the figures of the magnetic order that is given, and can change much with that order."], "caution": "The crystal's structure or ground state is in some doubt; see the notes after the results.", "values": {"plasma_frequency_eV": 2.18, "rms_fermi_velocity_1e5_m_per_s": 2.44, "resistivity_times_mean_free_path_1e-16_ohm_m2": 27.2, "lowest_plasma_frequency_eV": 1.85, "highest_plasma_frequency_eV": 2.64, "resistivity_times_mean_free_path_along_best_axis_1e-16_ohm_m2": 19.4, "resistivity_times_mean_free_path_along_worst_axis_1e-16_ohm_m2": 36.9, "spin_polarisation_of_current_percent": -2}, "structure": {"cell": {"a": 24.389, "b": 3.626, "c": 7.267, "beta": 98.92}, "sites": [["La", "4i", 0.0057, 0, 0.2714], ["La", "4i", 0.2025, 0, 0.3399], ["La", "4i", 0.4016, 0, 0.9516], ["Sc", "4i", 0.2018, 0, 0.8614], ["Mg", "4i", 0.3918, 0, 0.428]], "relaxed_in": "r²SCAN", "starting_structure": "a calculated one from the Alexandria database"}, "ground_state": {"method": "r²SCAN", "program": "dft", "energy_above_hull_meV_per_atom": 100, "magnetic_order": "ferromagnetic", "kind_of_order_is_decided_in_this_method": false}, "notes_on_the_results": {"notes": ["The plasma frequency is 2.64 eV along b, 1.98 at 14° from [101] and 1.85 at 22° from c, with a root mean square of 2.18.", "The resistivity times λ is 19.4 × 10⁻¹⁶ Ω m² along b, 31.3 at 13° from [101] and 36.9 at 21° from c, with a harmonic mean of 27.2.", "The mean plasma frequency is 1.53 eV for the majority spin and 1.56 eV for the minority spin, which add in squares. In these sums the two spins have 0.54 and 0.44 states per eV and atom, with root-mean-square velocities of 2.30 and 2.60 × 10⁵ m/s. With one relaxation time, the current's spin polarisation is 2%, in favour of the minority spin.", "The remaining notes are on the crystal's structure and ground state.", "Started from a learned potential's guess instead, DFT relaxes the crystal into another form, with space group C2/m and 32.25 Å³ per atom, which is 38 meV per atom lower, and which the energy above the hull doesn't count.", "The magnetic order is undecided, since the lowest states are too close to rank with confidence. DFT often gives a metal weak moments that the real one lacks, so this one's may not be real."]}, "run_times": {"this_property": ["r²SCAN single point with band energies, 13 runs (10 atoms, 392 k-points, spin-polarised): from 57 s (bands at 64 k-points) to 4.9 min (bands at 320 k-points) on 16 vCPUs, summing to 27 min.", "BoltzTraP2, band interpolation and Boltzmann transport, 4 runs (10 atoms, 20 bands): from 4 s (64 irreducible k-points) to 13 s (1,498 irreducible k-points) on 4 vCPUs, summing to 26 s.", "BoltzTraP2, band interpolation and Boltzmann transport (10 atoms, 20 bands, 3,692 irreducible k-points): 34 s on 32 vCPUs (Intel Xeon).", "Together these used 7.5 vCPU-hours."]}}